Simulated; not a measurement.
{"formula": "BiFePaO6", "space_group": "Cmm2", "property": "Bader charges", "method": {"name": "r²SCAN+U (U = 2.5 eV on Fe), with Bader's analysis of the density", "program": "our DFT code", "known_error": "In our tests on over 100 crystals, our DFT code's and VASP's mean charges of an element differed by 0.01 e in the median, and by about 0.3 e at most, in perchlorates, where our DFT code's match a calculation with all the electrons."}, "notes": ["Sites are numbered by element in the order of the structure's list, and are given only where an element's atoms differ by 0.05 e or more.", "A Bader charge is not an oxidation state: in a salt it's usually smaller, and in an alloy it also counts how the atoms share the space.", "Our own script averages the atoms' charges, and gives any maximum of the density on a bond between two like atoms of a non-metal or metalloid to those atoms.", "The values leave out spin–orbit coupling.", "The remaining notes are on the crystal's structure and ground state.", "Few compounds of Pa have been made, so a missing competing phase is likelier than usual.", "In our tests on oxides, the gap in r²SCAN with a U missed measured ones by 0.5 eV on average, and was about as often too wide as too narrow.", "r²SCAN+U can choose the wrong magnetic order, or give one to a crystal that really has none."], "caution": "The crystal's structure or ground state is in some doubt; see the notes after the results.", "structure": {"cell": {"a": 6.923, "b": 7.1, "c": 10.073}, "sites": [["Bi", "2a", 0, 0, 0], ["Bi", "2b", 0, 0.5, 0.4988], ["Fe", "2a", 0, 0, 0.3356], ["Fe", "2b", 0, 0.5, 0.8352], ["Pa", "2a", 0, 0, 0.6679], ["Pa", "2b", 0, 0.5, 0.1647], ["O", "4d", 0.2898, 0, 0.3176], ["O", "4d", 0.3057, 0, 0.6931], ["O", "4d", 0.3069, 0, 0.9929], ["O", "4e", 0, 0.1766, 0.4916], ["O", "4e", 0, 0.1866, 0.1629], ["O", "4e", 0, 0.2021, 0.8438]], "relaxed_in": "r²SCAN+U (U = 2.5 eV on Fe)", "starting_structure": "a calculated one from the Alexandria database"}, "values": {"mean_charges_e": {"Bi": 2.31, "Fe": 1.96, "Pa": 2.99, "O": -1.21}, "charges_of_unlike_sites_e": {"Bi1": 2.61, "Bi2": 2.01, "O1": -1.22, "O2": -1.23, "O3": -1.19, "O4": -1.24, "O5": -1.2, "O6": -1.18}, "mean_basin_volumes_Å3": {"Bi": 15.1, "Fe": 8.1, "Pa": 15.9, "O": 14.1}}, "ground_state": {"method": "r²SCAN+U", "program": "our DFT code", "energy_above_hull_meV_per_atom": 129, "magnetic_order": "ferrimagnetic"}, "notes_on_the_results": {"notes": ["The remaining notes are on the crystal's structure and ground state.", "The crystal's relaxation began in space group P4_2nm with 18 atoms in the primitive cell, and didn't keep that symmetry.", "Its opposed Fe moments are equal, as in an antiferromagnet, and it counts as ferrimagnetic only because no symmetry relates their sites.", "Against the structure on which the magnetic orders were first compared, the lowest one's relaxation strains the crystal by up to 1.3% and shifts atoms by up to 0.18 Å."]}, "run_times": {"this_property": ["Our DFT code, r²SCAN+U single point with Bader charges (36 atoms, 432 k-points, spin-polarised): 7.8 min on 16 vCPUs (Intel Xeon)."]}}